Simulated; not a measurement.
{"formula": "In2SnTe", "space_group": "I-42d", "property": "lattice thermal conductivity", "of": {"temperature_K": 600}, "method": {"name": "the phonons' Boltzmann equation with three-phonon, four-phonon and isotope scattering, and wave-like tunnelling between branches, on forces from r²SCAN+rVV10", "program": "The DFT code, phono3py 4.13 and FourPhonon 1.3, with our own scripts for the force constants", "known_error": "In our test of r²SCAN near 300 K on 7 crystals with such strongly damped phonons, it was typically a factor of 1.4 from the measured value, and mostly too low."}, "notes": ["The crystal is taken as perfectly ordered, and any mixing of its elements on one kind of site, as in a solid solution, would usually lower the conductivity, and greatly if their masses differ widely.", "The conductivity is a mean over directions, for the perfect lattice as it is at 0 K, whether or not that survives to this temperature.", "The force constants were fitted to the forces in 140 randomly displaced supercells, without the long-range forces of Born charges, for which the crystal's gap in r²SCAN+rVV10 is too narrow.", "The strongest bonds set the cubic forces' share, which says little of a loosely held atom.", "The carriers' medians are weighted by the heat that each mode carries, and that of the free path needn't be the product of the other two. These medians follow whichever modes still carry the heat, so more scattering can raise them.", "Branches are counted from the lowest at each wavevector.", "The phonons' mesh has 1,210 wavevectors, and a listed mode's share of the heat is that of all its equivalent wavevectors together. The modes nearest Γ also stand for the longer waves that the mesh misses, so their shares, and those of the lowest frequencies, depend on the mesh. The four-phonon rates are sampled at random, so the lifetime and share of a mode that is scattered mostly that way can be far off.", "Tunnelling between branches is in the conductivity, and is left out of the shares of the heat and of the medians.", "The grains' walls are taken to scatter every phonon. The values by axis within one grain have the bulk crystal's tunnelling.", "Wavevectors q are in the reciprocal axes of the conventional cell.", "The values leave out spin–orbit coupling.", "The remaining notes are on the crystal's structure and ground state.", "With spin–orbit coupling a gap in r²SCAN+rVV10 is usually too narrow, so it needn't be nearer the real one than the gap without."], "caution": "Some of these results are doubtful; see the notes after them.", "values": {"conductivity_W_per_m_K": 1.7, "conductivity_by_axis_W_per_m_K": {"a": 1.7, "b": 1.7, "c": 1.6}, "isotopically_pure_conductivity_W_per_m_K": 1.7, "conductivity_in_100_nm_grains_W_per_m_K": 1.1, "conductivity_by_axis_within_one_100_nm_grain_W_per_m_K": {"a": 1.1, "b": 1.1, "c": 1.0}, "frequency_below_which_heat_is_carried_in_100_nm_grains_cm-1": {"50%": 32, "90%": 82}, "percent_of_heat_by_the_lowest_three_branches_in_100_nm_grains": 55, "lattice_thermal_diffusivity_mm2_per_s": 1.5, "isochoric_heat_capacity_MJ_per_m3_K": 1.15, "heat_carriers": {"median_free_path_nm": 43, "median_speed_km_per_s": 1.7, "median_lifetime_ps": 25, "percent_of_heat_capacity_that_carries_half_the_heat": 0.76}, "frequency_below_which_heat_is_carried_cm-1": {"50%": 23, "90%": 66}, "percent_of_heat_by_frequency_cm-1": {"0 to 10": 13, "10 to 20": 28, "20 to 30": 24, "30 to 40": 10, "40 to 50": 8, "50 to 60": 4, "60 to 70": 3, "70 to 80": 2, "80 to 90": 2, "over 90": 5}, "percent_of_heat_by_branch": {"1": 27, "2": 23, "3": 21, "4": 2, "5": 2, "6": 3, "7 to 24": 22}, "modes_that_carry_the_most_heat": [{"branch": 3, "at": "q = (1/11, 0, 0)", "equivalent_wavevectors": 4, "frequency_cm-1": 14, "speed_km_per_s": 3.1, "lifetime_ps": 120, "percent_of_heat": 6.2}, {"branch": 3, "at": "q = (0, 0, 1/5)", "equivalent_wavevectors": 2, "frequency_cm-1": 16, "speed_km_per_s": 3.1, "lifetime_ps": 120, "percent_of_heat": 3.5}, {"branch": 2, "at": "q = (1/11, 0, 0)", "equivalent_wavevectors": 4, "frequency_cm-1": 9, "speed_km_per_s": 1.9, "lifetime_ps": 180, "percent_of_heat": 3.5}, {"branch": 1, "at": "q = (1/11, 0, 0)", "equivalent_wavevectors": 4, "frequency_cm-1": 9, "speed_km_per_s": 1.9, "lifetime_ps": 150, "percent_of_heat": 2.9}, {"branch": 3, "at": "q = (1/11, 1/11, 0)", "equivalent_wavevectors": 4, "frequency_cm-1": 22, "speed_km_per_s": 3.3, "lifetime_ps": 57, "percent_of_heat": 2.9}, {"branch": 1, "at": "q = (1/11, 0, 1/5)", "equivalent_wavevectors": 8, "frequency_cm-1": 9, "speed_km_per_s": 1.4, "lifetime_ps": 160, "percent_of_heat": 2.8}, {"branch": 2, "at": "q = (1/11, 0, 1/5)", "equivalent_wavevectors": 8, "frequency_cm-1": 13, "speed_km_per_s": 1.9, "lifetime_ps": 75, "percent_of_heat": 2.7}, {"branch": 3, "at": "q = (1/11, 0, 1/5)", "equivalent_wavevectors": 8, "frequency_cm-1": 23, "speed_km_per_s": 3.3, "lifetime_ps": 24, "percent_of_heat": 2.5}], "heat_capacity_weighted_anharmonic_linewidth_percent_of_frequency": 5.0, "that_linewidth_without_four_phonon_scattering_percent": 3.2, "cubic_forces_at_classical_thermal_displacements_percent_of_harmonic": 29, "four_phonon_percent_of_heat_carrying_phonons_scattering": 33, "tunnelling_percent_of_conductivity": 7}, "structure": {"cell": {"a": 6.566, "c": 13.315}, "sites": [["In", "8d", 0.2298, 0.25, 0.125], ["Sn", "4a", 0, 0, 0], ["Te", "4b", 0, 0, 0.5]], "relaxed_in": "r²SCAN+rVV10", "starting_structure": "a calculated one from the Alexandria database"}, "ground_state": {"method": "r²SCAN+rVV10", "program": "dft", "energy_above_hull_meV_per_atom": 21, "magnetic_order": "none"}, "notes_on_the_results": {"notes": ["The conductivity would be 59% higher without four-phonon scattering, and unchanged in the relaxation-time approximation.", "Our own correction for the longest sound waves, which phono3py's mesh samples poorly, gives 13% of the conductivity.", "Tunnelling isn't calculated again for the mean values without four-phonon scattering, with one isotope of each element and in grains, but is held at 0.12 W/(m K).", "By the fitted force constants, the lowest optical mode at Γ is 33 cm⁻¹, moving the atoms mostly perpendicular to c, with 58% of its kinetic energy on In, 21% on Sn and 21% on Te; and the lowest mode of the waves that double the cell, at q = (1/2, 1/2, 0), is 25 cm⁻¹, moving the atoms mostly perpendicular to c, with 52% of its kinetic energy on In, 26% on Te and 22% on Sn. Under 40 cm⁻¹ the fit can be off by tens of cm⁻¹, and can hide a weak instability.", "At 600 K its phonons are strongly damped. Heat then also shifts their frequencies, which is left out, and can change the value by a third or more.", "A separate calculation of its harmonic spectrum, by frozen waves, found no imaginary mode at its own wavevectors.", "The remaining notes are on the crystal's structure and ground state.", "In r²SCAN+rVV10, a gap as narrow as this crystal's is often half the real one, or less."]}, "run_times": {"this_property": ["Drawing of randomly displaced supercells: 1 s on 4 vCPUs (AMD EPYC).", "r²SCAN+rVV10 single point, 96 runs: from 20 s (24 atoms, 18 k-points) to 7.5 min (40 atoms, 18 k-points) on 4 vCPUs, summing to 1.8 h.", "r²SCAN+rVV10 single point, 38 runs: from 9 s (24 atoms, 16 k-points) to 1.9 min (40 atoms, 60 k-points) on 16 vCPUs, summing to 17 min.", "r²SCAN+rVV10 single point, 10 runs: from 3 s (40 atoms, 12 k-points) to 4 s (40 atoms, 18 k-points) on one H100 GPU, summing to 34 s.", "phono3py and FourPhonon, phonon Boltzmann transport with three-phonon scattering and randomly sampled four-phonon processes, after a fit of force constants to given forces (8 atoms, 1,210 three-phonon q-points): 3.0 min on 16 vCPUs (Intel Xeon).", "Together these used 13 vCPU-hours and 34 s of an H100."]}}